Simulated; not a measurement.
{"what": "Modifying a surface, as before an etch: added O, on bare Cu(100)", "coverage": "4 O atoms in the cell, which is 3.9 per nm², or 1/4 for each (1×1) cell of the unreconstructed face", "series": "The coverage changes, through 1, 4, 8, 12, 16 and 24 in the cell.", "method": "Plane-wave PAW DFT in our DFT code, with a smooth cutoff centred on 570 eV, a Γ-centred 3×3 mesh, a dipole correction, and Gaussian smearing of 0.2 eV, extrapolated to zero. Slabs and gases were relaxed in r²SCAN+rVV10. RPBE and rev-vdW-DF2 are single points on the r²SCAN+rVV10 structures and lattice, and of those only rev-vdW-DF2 has dispersion. The cell keeps the untreated lattice, so a modified layer can be strained. Energies have no zero-point, thermal or spin–orbit terms, and none is a barrier. Each slab's energy had a search for lower electronic states, spin-polarised ones included. Each gas is the lowest of a few shapes, in each functional's own lowest spin, which needn't be the measured ground state.", "starting_surface": "Cu₈₀, over 101.4 Å². The slab was cut from the bulk crystal, with 5 atomic layers. The lowest 2 are held at the bulk's places.", "search": "Basin hopping with short anneals, on the learned potentials PET-MAD-XS and PET-MAD-S (1.6), which have no spin, tried 8,189 structures, with the added atoms on the surface, in its bonds and beneath it. The lowest structures on like materials and with other added elements were also tried here, first on a learned potential. The surface's own atoms could move, but none was added or lost. A structure didn't count if a molecule had come off, if two like added atoms had bonded, if one lay among the held atoms, or if it stood over 6 Å above the starting top. DFT calculated 16 of them and relaxed 3, with PET-MAD-S choosing the optimiser's steps. DFT ranked them without spin, apart from the few that had a search for lower states. The lowest in this cell needn't be the real surface's form, nor one that it can reach.", "known_errors": "This kind's check against measurements passed for structures, and missed for energies and levels. In r²SCAN+rVV10, 25 bond lengths of adatoms on metals, Si and Ge were off by a mean 1.3% (0.03 Å), and the commonest site was right in all 30 layers, though for I on Ni(100) the lowest structure was a rebuilt one, and not the measured overlayer. It overbound H, O, Cl and I on metals by a mean 12% of the bond to the free atom (0.41 eV in 14 cases, against a mark of 8%), and by 28% in the four with a halogen. On those 14, rev-vdW-DF2 erred by 12% and RPBE by 5%. They take the lowest calculated coverage, which can be below the measured one. In r²SCAN+rVV10, eight changes of a work function, ionisation energy or electron affinity were off by a mean 38% (0.51 eV, against a mark of 25%), and 11 of 12 measured signs were right. The largest error was 87% (2.6 eV), for O on diamond, where the search found a rebuilt layer that the real surface needn't have. Against nine measured enthalpies of reactions among main-group gases, the bare electronic energies were off by a mean 2% (0.16 eV) in r²SCAN+rVV10, 8% in RPBE, 5% in rev-vdW-DF2 and 2% in HSE06. Against four of tungsten's fluorides, which also lack spin–orbit coupling, r²SCAN+rVV10 overbound by a mean 7% (0.9 eV). Removal energies haven't been checked against measurements, and aren't etch rates. They can jump by several eV between coverages, with how well the hole heals. Of about 1,600 whose remaining atoms another calculation also reached, a fifth were over 10% lower with the rest in its lowest known form. RPBE's removal energies can be far below the others'. In one test each on Si, TiN and HfO₂, relaxing the slabs in RPBE at its own volume raised them by 1, 5 and 19% (up to 0.65 eV), which closed under a fifth of that difference. A second search, twice as hard and from another seed, ended over 0.05 eV a cell above or below the first in 3 of 78 plain overlayers, and in 33 of 76 rebuilt layers. Those 33 differed by a median 3% of the mean reaction energy (0.04 eV), and four by over 10%. On the same structures and one k-point, VASP differed from our DFT code by a mean 0.7% in both 173 reaction energies (0.01 eV) and 100 removal energies (0.03 eV).", "lowest_structure_in_r²SCAN+rVV10": "The added atoms lie on the surface, and break none of its back bonds.", "reaction_energies_eV (negative is downhill)": [{"reaction": "1/2 O₂(g) → O(surface)", "mean_from_the_starting_surface": {"r²SCAN+rVV10": -2.33, "RPBE": -1.58, "rev-vdW-DF2": -2.05}, "methods_on_its_sign": "they agree", "mean_from_1_to_4_in_the_cell": {"r²SCAN+rVV10": -2.33, "RPBE": -1.6, "rev-vdW-DF2": -2.07}}, {"reaction": "O(g) → O(surface)", "mean_from_the_starting_surface": {"r²SCAN+rVV10": -5.16, "RPBE": -4.48, "rev-vdW-DF2": -5.13}, "methods_on_its_sign": "they agree"}, {"reaction": "H₂O(g) → O(surface) + H₂(g)", "mean_from_the_starting_surface": {"r²SCAN+rVV10": 0.16, "RPBE": 0.78, "rev-vdW-DF2": 0.37}, "methods_on_its_sign": "they agree"}], "taking_off_an_atom": {"about": "The energy to take one atom of the surface into the gas, alone or with ligands from within 5 Å. PET-MAD-S ranked up to 12 unlike atoms that have enough within that reach, mostly with only their own and the nearest others, and DFT relaxed what the easiest of those left behind. That had no further search, so each value is an upper bound on its reaction's energy in this cell. A lone atom was taken from a modified site. Bonds and moves are net changes, since a like atom can drop into the hole. Only these products were tried.", "from_this_surface": [{"leaves_as": "Cu(g)", "its_unpaired_electrons_in_r²SCAN+rVV10": 1, "energy_eV": {"r²SCAN+rVV10": 4.82, "RPBE": 3.43, "rev-vdW-DF2": 4.13}, "methods_on_the_sign": "they agree", "bonds_cut": {"Cu–Cu": 8, "Cu–O": 1}, "atoms_tried": 1, "largest_move_of_the_rest_Å": 0.19}, {"leaves_as": "CuO(g)", "its_unpaired_electrons_in_r²SCAN+rVV10": 1, "energy_eV": {"r²SCAN+rVV10": 6.52, "RPBE": 4.74, "rev-vdW-DF2": 5.78}, "methods_on_the_sign": "they agree", "bonds_cut": {"Cu–Cu": 8, "Cu–O": 3}, "its_ligands": "It had 1 of its 1 ligand already.", "atoms_tried": 1, "largest_move_of_the_rest_Å": 0.11}], "from_the_starting_surface": [{"leaves_as": "Cu(g)", "its_unpaired_electrons_in_r²SCAN+rVV10": 1, "energy_eV": {"r²SCAN+rVV10": 4.73, "RPBE": 3.5, "rev-vdW-DF2": 4.13}, "methods_on_the_sign": "they agree", "bonds_cut": {"Cu–Cu": 8}, "atoms_tried": 1, "largest_move_of_the_rest_Å": 0.03}]}, "the_modified_layer": {"about": "All in r²SCAN+rVV10, as means over each group. For the surface's own atoms, two numbers are the values before and after the modification. Bonds are judged by distance. A back bond joins two of the starting surface's atoms, other than H and terminal groups, and counts as broken once it's 25% longer or another atom has gone into it. ICOHP (more negative for a stronger covalent bond, and not a bond energy) and the bond order ICOBI come from our DFT code's own, still provisional projection, and compare only between bonds of the same elements. Bader's charges are left out where their basins are in doubt. Löwdin's depend on the projection, and show only trends.", "added_atoms": [{"atoms": "4 O, bonded to 4 Cu", "height_over_those_Å": 0.78, "Bader_charge_e": -1.07, "Löwdin_charge_e": -1.05, "O–Cu": {"length_Å": 1.96, "ICOHP_eV": -1.83, "ICOBI": 0.22}}], "lowest_and_highest_added_atom_over_the_starting_top_Å": [0.83, 0.83], "mean_distance_to_the_nearest_like_added_atom_Å": {"O": 5.03}, "the_surface's_atoms": [{"atoms": "16 Cu, bonded to 1 O of the added atoms", "rise_Å": 0.05, "Bader_charge_e": [-0.02, 0.25], "change_of_Löwdin_charge_e": 0.25, "back_bonds_an_atom": {"before": 8.0, "kept": 8.0}, "kept_back_bonds": {"to": "Cu", "length_Å": [2.499, 2.521], "ICOHP_eV": [-0.91, -0.81], "ICOBI": [0.129, 0.115]}}], "broken_back_bonds_in_the_cell": 0}, "levels_eV": {"work_function_before_and_after": {"r²SCAN+rVV10": [4.59, 5.1], "RPBE": [4.34, 4.8], "rev-vdW-DF2": [4.76, 5.25]}, "its_change": {"r²SCAN+rVV10": 0.51, "RPBE": 0.46, "rev-vdW-DF2": 0.49}}, "other_structures": {"others_that_r²SCAN+rVV10_relaxed_to_within_0.01_to_0.2_eV_a_cell": 1, "some_with_other_sites_or_bonds (which needn't be the next lowest)": [{"r²SCAN+rVV10_energy_above_this_one_eV_a_cell": 0.95, "added_atoms": "4 O bonded to 4 Cu. Broken bonds of the surface's own: 8. New ones: 8."}]}, "structure": {"about": "Relaxed in r²SCAN+rVV10, in Cartesian Å, and without its 32 deepest atoms.", "cell": [[10.07, 0.0, 0.0], [0.0, 10.07, 0.0], [0.0, 0.0, 27.0]], "added": ["O 0.00 2.52 9.92", "O 5.04 7.55 9.92", "O 0.00 7.55 9.92", "O 5.04 2.52 9.92"], "others": ["Cu 3.76 6.28 9.14", "Cu 8.80 1.25 9.14", "Cu 8.80 6.28 9.14", "Cu 3.76 1.25 9.14", "Cu 8.80 8.82 9.14", "Cu 3.76 8.82 9.14", "Cu 6.31 1.25 9.14", "Cu 6.31 6.28 9.14", "Cu 8.80 3.79 9.14", "Cu 1.27 1.25 9.14", "Cu 1.27 3.79 9.14", "Cu 3.76 3.79 9.14", "Cu 6.31 8.82 9.14", "Cu 6.31 3.79 9.14", "Cu 1.27 8.82 9.14", "Cu 1.27 6.28 9.14", "Cu 7.55 5.03 7.44", "Cu 7.55 10.07 7.44", "Cu 2.52 5.03 7.44", "Cu 2.52 10.07 7.44", "Cu 5.04 5.03 7.35", "Cu 5.04 10.07 7.35", "Cu 7.55 7.55 7.35", "Cu 7.55 2.52 7.35", "Cu 0.00 5.03 7.35", "Cu 0.00 10.07 7.35", "Cu 2.52 7.55 7.35", "Cu 2.52 2.52 7.35", "Cu 5.04 2.52 7.27", "Cu 5.04 7.55 7.27", "Cu 0.00 7.55 7.27", "Cu 0.00 2.52 7.27", "Cu 3.77 3.79 5.57", "Cu 3.77 6.28 5.57", "Cu 3.77 1.25 5.57", "Cu 6.30 1.25 5.57", "Cu 8.80 6.28 5.57", "Cu 8.80 1.25 5.57", "Cu 1.27 6.28 5.57", "Cu 3.77 8.82 5.57", "Cu 6.30 3.79 5.57", "Cu 6.30 6.28 5.57", "Cu 6.30 8.82 5.57", "Cu 8.80 3.79 5.57", "Cu 8.80 8.82 5.57", "Cu 1.27 3.79 5.57", "Cu 1.27 8.82 5.57", "Cu 1.27 1.25 5.57"]}, "run_times": ["r²SCAN+rVV10 relaxation of the starting surface in our DFT code, with other functionals' single points (80 atoms): 1,246 s on 16 vCPUs (AMD EPYC).", "r²SCAN+rVV10 relaxations of a gas in our DFT code, with other functionals' single points, 6 runs (1 to 3 atoms): 29 to 800 s each on 8 vCPUs (AMD EPYC).", "relaxations with the treatment undone, on the learned potential PET-MAD-S (1.6): 59 s on 32 vCPUs (Intel Xeon).", "r²SCAN+rVV10 relaxations of the surfaces that products leave behind, in our DFT code, with other functionals' single points, 2 runs (79 to 83 atoms): 640 to 2,077 s each on 32 vCPUs (AMD EPYC, Intel Xeon).", "basin hopping on the learned potentials PET-MAD-XS and PET-MAD-S (1.6), 2 runs (84 atoms): 894 to 977 s each on 16 vCPUs (AMD EPYC).", "r²SCAN+rVV10 relaxations of a coverage's candidates in our DFT code, with other functionals' single points (84 atoms): 3,703 s on 32 vCPUs (Intel Xeon).", "relaxations with a learned potential, and not DFT, 2 runs (84 atoms): 1 s each on one shared H100."]}